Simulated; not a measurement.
{"formula": "CuPdSbS3", "space_group": "P2_12_12_1", "property": "effective masses", "method": {"name": "r²SCAN without spin–orbit coupling or phonons, as the bare bands' conductivity masses, averaged over each edge's carriers at 300 K", "program": "The DFT code and BoltzTraP2 26.3.1"}, "notes": ["A carrier's mass is the harmonic mean over directions.", "The distance to the next band is the least at one k-point, among the states within 0.1 eV of the edge.", "Spin–orbit coupling on its heavy atoms can change the masses markedly.", "Coordinates of k are in the reciprocal axes of the conventional cell.", "The remaining notes are on the crystal's structure and ground state.", "r²SCAN puts Cu's and Ag's filled d levels too high, so such a compound's gap is typically 0.6 to 1.1 eV too narrow, and can close."], "caution": "Some of these results are doubtful; see the notes after them.", "values": {"electron_mass_mₑ": 0.84, "electron_masses_by_direction_mₑ": {"along a": 0.77, "along c": 0.86, "along b": 0.89}, "electron_density_of_states_mass_mₑ": 1.2, "effective_density_of_conduction_states_at_300_K_per_cm3": 3.4e+19, "conduction_bottom_at": "near k = (0.33, 0, 0)", "distance_to_the_next_conduction_band_eV": 0.0, "hole_mass_mₑ": 1.1, "hole_masses_by_direction_mₑ": {"along a": 0.69, "along c": 1.1, "along b": 2.2}, "hole_density_of_states_mass_mₑ": 2.6, "effective_density_of_valence_states_at_300_K_per_cm3": 1e+20, "valence_top_at": "near k = (0.33, 0, 0)", "distance_to_the_next_valence_band_eV": 0.0}, "structure": {"cell": {"a": 5.013, "b": 7.557, "c": 12.714}, "sites": [["Cu", "4a", 0.0266, 0.1184, 0.4361], ["Pd", "4a", 0.0059, 0.6303, 0.7508], ["Sb", "4a", 0.0417, 0.1241, 0.1278], ["S", "4a", 0.2203, 0.1284, 0.9134], ["S", "4a", 0.2284, 0.6295, 0.9161], ["S", "4a", 0.2491, 0.379, 0.7054]], "relaxed_in": "r²SCAN", "starting_structure": "a calculated one from the Open Quantum Materials Database"}, "ground_state": {"method": "r²SCAN", "program": "dft", "energy_above_hull_meV_per_atom": 0, "magnetic_order": "none"}, "notes_on_the_results": {"notes": ["The gap of these bands, 0.70 eV, is well under HSE06's with spin–orbit coupling, 1.31, so their edges may be other states than the real ones, or have other shapes."], "on_the_method": {"known_error": "These bands' gap is far from HSE06's, which our tests don't cover, and a light band's mass can then be off by a factor of two or more."}}, "run_times": {"this_property": ["r²SCAN single point with band energies, 6 runs (24 atoms, 48 k-points): from 26 s (bands at 30 k-points) to 2.4 min (bands at 320 k-points) on 16 vCPUs (AMD EPYC), summing to 8.9 min.", "r²SCAN single point with band energies (24 atoms, 48 k-points, bands at 2 k-points): 39 s on 4 vCPUs (Intel Xeon).", "BoltzTraP2, band interpolation and Boltzmann transport (24 atoms, 9 bands, 640 irreducible k-points): 16 s on 4 vCPUs (AMD EPYC).", "Together these used 2.4 vCPU-hours."]}}